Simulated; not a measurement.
{"formula": "Ti2Co12P7", "space_group": "P-6", "property": "orbital make-up of the electronic states", "method": {"name": "r²SCAN, with Löwdin's projections of the states", "program": "our DFT code", "known_error": "In our tests on 61 crystals, our DFT code and VASP agreed within 0.05 eV on a centre and 1 point on a share nine times in ten, but another choice of orbitals often changes a share by 10 to 60% of itself, and typically moves a centre by 0.1 eV, or by 0.3 for an early metal's d and 0.7 for a metal's p."}, "notes": ["Our DFT code projects the states on free atoms' orbitals, made orthogonal by Löwdin's method, and our own script averages over energy, so counts and shares are approximate.", "A shell's centre is the mean energy of the middle 80% of its filled states, over all its element's atoms, and its marks are the means around their 10% and 90% points. Its count includes its share of the bonds, so a formally empty shell has one too.", "Energies are from the Fermi level, and states are counted down to −12 eV, or −17 for Ti 3d and P 3p. A shell may have gaps between its marks, so its centre is a mean and needn't be a level. Weight in a distant band can pull a mark far out, and the centre too.", "Densities of states are of both spins, and are converged to about 5%, except beside narrow peaks and in dips. Those at the Fermi level are averaged over about 0.1 eV, so beside a steep edge they take in its tail.", "The rest of the states lies in shells that aren't named, such as most elements' outer s, or in no orbital, as between the atoms. Most metals' empty p shells aren't projected on, so their neighbours' counts and shares take in part of that weight.", "The remaining notes are on the crystal's structure and ground state.", "r²SCAN can give a metal moments that are too large, or that the real one lacks, and can choose the wrong order."], "structure": {"cell": {"a": 8.781, "c": 3.477}, "sites": [["Ti", "1a", 0, 0, 0], ["Ti", "1d", "1/3", "2/3", 0.5], ["Co", "3j", 0.1038, 0.3978, 0], ["Co", "3j", 0.3902, 0.2145, 0], ["Co", "3k", 0.0526, 0.772, 0.5], ["Co", "3k", 0.5338, 0.1016, 0.5], ["P", "1e", "2/3", "1/3", 0], ["P", "3j", 0.0825, 0.6285, 0], ["P", "3k", 0.2537, 0.0428, 0.5]], "relaxed_in": "r²SCAN", "starting_structure": "a calculated one from the Materials Project"}, "values": {"filled_shells": {"Ti 3d": {"electrons_per_atom": 3.0, "centre_eV": -2.45, "lower_mark_eV": -6.8, "upper_mark_eV": -0.4}, "Co 3d": {"electrons_per_atom": 7.9, "centre_eV": -2.42, "lower_mark_eV": -5.1, "upper_mark_eV": -0.9}, "P 3p": {"electrons_per_atom": 3.7, "centre_eV": -5.8, "lower_mark_eV": -7.7, "upper_mark_eV": -3.0}}, "states_at_the_fermi_level_per_eV_per_atom": 0.4, "mean_states_per_eV_per_atom_in_ranges_from_the_fermi_level": {"−1.5 to 0 eV": 1.0, "−0.3 to 0 eV": 0.39, "0 to 0.3 eV": 0.41, "0 to 1.5 eV": 0.63}, "shares_at_the_fermi_level_percent": {"Co 3d": 63, "Ti 3d": 23, "P 3p": 10, "the rest": 4}, "states_at_the_fermi_level_per_eV_per_atom_of_its_element": {"Ti 3d": 0.95, "Co 3d": 0.44, "P 3p": 0.12}}, "ground_state": {"method": "r²SCAN", "program": "our DFT code", "energy_above_hull_meV_per_atom": 0, "magnetic_order": "ferromagnetic"}, "notes_on_the_results": {"notes": ["Within 1.5 eV of the Fermi level the density of states, per eV and atom and averaged over about 0.1 eV, is highest (1.84) at −1.45 eV. It stays above half of that from −2.43 to −0.68 eV. Within 1.5 eV of the Fermi level it is lowest (0.37) at −0.10 eV."]}, "run_times": {"this_property": ["Our DFT code, r²SCAN single point with density of states (21 atoms, 250 k-points, 1,539-point k-mesh for the density of states, spin-polarised): 2.3 min on 16 vCPUs (AMD EPYC)."]}}